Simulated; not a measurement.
{"formula": "Ca6Al2Bi", "space_group": "Immm", "property": "plasma frequency and Fermi velocity", "method": {"name": "r²SCAN", "program": "The DFT code and BoltzTraP2 26.3.1", "known_error": "In our tests on 28 metals, its plasma frequencies missed the measured ones by 13% in the median and were mostly too high, most of all in the magnets Fe and FeSn, at 1.7 and 2.6 times the measured."}, "notes": ["BoltzTraP2 interpolated the bands from 1166 irreducible k-points. The sums over the Fermi surface are at 300 K, without spin–orbit coupling. The plasma frequency is Drude's, unscreened. All electrons are taken to have one mean free path λ, which isn't calculated. Correlations that make electrons heavier are left out."], "caution": "The crystal's structure or ground state is in some doubt; see the notes after the results.", "values": {"plasma_frequency_eV": 1.88, "rms_fermi_velocity_1e5_m_per_s": 2.7, "resistivity_times_mean_free_path_1e-16_ohm_m2": 42.0, "lowest_plasma_frequency_eV": 1.44, "highest_plasma_frequency_eV": 2.34, "resistivity_times_mean_free_path_along_best_axis_1e-16_ohm_m2": 30.7, "resistivity_times_mean_free_path_along_worst_axis_1e-16_ohm_m2": 59.1}, "structure": {"cell": {"a": 10.124, "b": 10.228, "c": 11.329}, "sites": [["Ca", "8l", 0, 0.2895, 0.2413], ["Ca", "8m", 0.2031, 0, 0.1737], ["Ca", "8n", 0.2713, 0.3152, 0], ["Al", "4g", 0, 0.1364, 0], ["Al", "4i", 0, 0, 0.3868], ["Bi", "2b", 0, 0.5, 0.5], ["Bi", "2d", 0.5, 0, 0.5]], "relaxed_in": "r²SCAN", "starting_structure": "a calculated one from the Alexandria database"}, "ground_state": {"method": "r²SCAN", "program": "dft", "energy_above_hull_meV_per_atom": 77, "magnetic_order": "none", "kind_of_order_is_decided_in_this_method": false}, "notes_on_the_results": {"notes": ["The plasma frequency is 2.34 eV along b, 1.75 along c and 1.44 along a, with a root mean square of 1.88. On their own k-mesh, these sums have 0.61 states per eV and atom at the Fermi level.", "The resistivity times λ is 30.7 × 10⁻¹⁶ Ω m² along b, 45.4 along c and 59.1 along a, with a harmonic mean of 42.0.", "The remaining notes are on the crystal's structure and ground state.", "The magnetic order is undecided, since the lowest states are too close to rank with confidence."]}, "run_times": {"this_property": ["r²SCAN single point with band energies, 9 runs (18 atoms, 96 k-points): from 12 s (bands at 27 k-points) to 1.9 min (bands at 320 k-points) on 16 vCPUs, summing to 7.4 min.", "BoltzTraP2, band interpolation and Boltzmann transport, 5 runs (18 atoms): from 3 s (8 bands, 27 irreducible k-points) to 9 s (10 bands, 1,166 irreducible k-points) on 4 vCPUs (AMD EPYC), summing to 21 s.", "Together these used 2.0 vCPU-hours."]}}